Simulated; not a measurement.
{"formula": "Pt2AuZn4", "space_group": "Cmmm", "property": "surface energy and work function", "of": {"face": "(1 1 0)", "termination": "half a plane of Zn, with Zn at 1.07 Å and Pt at 1.24 Å beneath it as cut"}, "method": {"name": "r²SCAN on a slab", "program": "dft", "known_error": "In our r²SCAN tests, work functions were 0.2 eV too low on average and up to 0.7 (37 faces of 16 crystals), and five elements' mean surface energies within 21% of measurement; compounds' are untested."}, "notes": ["The surface stress is rough: in our test on one face of a metal, it went from 0.8 to 1.9 N/m with the mesh and the thickness.", "The cut leaves half of one plane on each side, and a face that ends in a whole plane can have very different values.", "The slab is bare and stoichiometric. A learned potential (PET-OMat) chose its cut and starting positions, from which r²SCAN relaxed it. A reconstruction may have been missed, and no other thickness was tried.", "The values leave out spin–orbit coupling."], "structure": {"cell": {"a": 5.696, "b": 8.853, "c": 4.392}, "sites": [["Pt", "4i", 0, 0.2594, 0], ["Au", "2c", 0.5, 0, 0.5], ["Zn", "4f", 0.25, 0.25, 0.5], ["Zn", "4g", 0.223, 0, 0]], "relaxed_in": "r²SCAN", "starting_structure": "a calculated one from the Alexandria database", "slab": {"atoms": 42, "thickness_A": 14.4, "surface_cell": {"a": 5.26, "b": 8.78, "gamma": 90.0}}}, "values": {"surface_energy_J_per_m2": 1.3, "work_function_eV": 4.45, "tensile_surface_stress_averaged_over_directions_N_per_m": 1.8, "outer_atoms_move_out_from_slab_middle_A": {"Zn": -0.08}}, "ground_state": {"method": "r²SCAN", "program": "dft", "energy_above_hull_meV_per_atom": 13, "magnetic_order": "none"}, "notes_on_the_results": {"notes": ["The cut breaks 17.3 Pt–Zn (2.62 Å), 17.3 Zn–Zn (2.54 to 3.12 Å), 4.3 Au–Zn (2.63 Å) and 4.3 Pt–Pt (2.85 Å) bonds per nm², for the two new faces together.", "Another cut of this face gives 1.27 J/m², as the mean of its two sides."]}, "run_times": {"this_property": ["The learned potential PET-OMat, first guess at the structure, which DFT may not use (7 atoms): 7 s on 4 vCPUs (AMD EPYC).", "The learned potential PET-OMat, screening and relaxations of candidate slabs, 3 runs (at most 112 atoms): from 58 s (1 face) to 5.2 min (12 faces) on 16 vCPUs (AMD EPYC), summing to 7.5 min.", "r²SCAN relaxation in a fixed cell, 5 runs (cell with vacuum): from 30 s (28 atoms, 49 k-points, 4 steps) to 75 s (56 atoms, 36 k-points, 5 steps) on 16 vCPUs, summing to 4.0 min.", "r²SCAN single point, 10 runs: from 11 s (7 atoms, 1,815 k-points) to 64 s (28 atoms, 130 k-points, cell with vacuum) on 16 vCPUs, summing to 5.7 min.", "Together these used 4.6 vCPU-hours.", "These runs were for 5 cuts of its faces together."]}}